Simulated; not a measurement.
{"formula": "PdPt2Cu5", "space_group": "I4/mmm", "property": "electric field gradients and quadrupole couplings", "method": {"name": "r²SCAN", "program": "our DFT code", "known_error": "These runs use's own PAW data, which differ from the ground state's."}, "notes": ["The gradients are for atoms at rest. Vzz is the tensor's principal value of largest size. A coupling is the size of eQVzz/h, for the isotope's tabulated quadrupole moment Q (Stone, IAEA, INDC(NDS)-0833, 2021). A site's number counts its element's sites in the structure's order.", "Spin–orbit coupling is left out, which can move the gradients at and beside Pt. In our tests it moved some heavy elements' by next to nothing, and Bi's in Bi₂Se₃ by over half.", "At Pd, Cu1 and Cu2, a coarser mesh of k-points may change the gradient by up to a quarter, or by 0.04 × 10²¹ V/m² where it is small.", "We haven't compared a gradient at Pt with measurement, so the known error doesn't cover it."], "values": {"sites": {"Pd": {"Vzz_1e21_V_per_m2": 1.61, "asymmetry": 0.0, "isotope": "105Pd", "quadrupole_coupling_size_MHz": 25.7, "highest_NQR_line_MHz": 7.7}, "Pt": {"Vzz_1e21_V_per_m2": 5.05, "asymmetry": 0.72, "Vzz_axis": "at right angles to c"}, "Cu1": {"Vzz_1e21_V_per_m2": -0.05, "asymmetry": 0.0, "isotope": "63Cu", "quadrupole_coupling_size_MHz": 0.244, "highest_NQR_line_MHz": 0.122}, "Cu2": {"Vzz_1e21_V_per_m2": 2.09, "asymmetry": 0.01, "isotope": "63Cu", "quadrupole_coupling_size_MHz": 11.1, "highest_NQR_line_MHz": 5.55}}}, "structure": {"cell": {"a": 5.956, "c": 5.837}, "sites": [["Pd", "2a", 0, 0, 0], ["Pt", "4c", 0, 0.5, 0], ["Cu", "2b", 0, 0, 0.5], ["Cu", "8f", 0.25, 0.25, 0.25]], "relaxed_in": "r²SCAN", "starting_structure": "a calculated one from the Alexandria database"}, "ground_state": {"method": "r²SCAN", "program": "our DFT code", "energy_above_hull_meV_per_atom": 17, "magnetic_order": "none"}, "notes_on_the_results": {"notes": ["By Löwdin's projections in our DFT code, Pt's d orbitals hold 9.23 electrons, and dxy + dx²−y² − (dxz + dyz)/2 − dz² is −0.03, with z along the axis of Vzz. These counts move charge from anions to cations, so they compare only between sites with like neighbours, and to about 0.03 electron. A positive imbalance makes Vzz more positive, but uneven p orbitals, which aren't counted, often outweigh it.", "The gradient at Pd and Pt is what is left of large parts that cancel. In our repeats of gradients over 0.3 × 10²¹ V/m² that passed our other checks, our DFT code's and VASP's sizes differed by over a quarter at 3 of 36 sites of Pd."]}, "run_times": {"this_property": ["Our DFT code, r²SCAN single point with electric field gradients (8 atoms, 16×16×16 k-mesh): 98 s on 4 vCPUs (Intel Xeon).", "Our DFT code, r²SCAN single point with electric field gradients on a coarser k-mesh as a check (8 atoms, 1,944 k-points): 41 s on 4 vCPUs (Intel Xeon).", "Our DFT code, r²SCAN single point (8 atoms, 864 k-points): 19 s on 4 vCPUs (AMD EPYC).", "Together these used 11 vCPU-minutes."]}}